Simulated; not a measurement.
{"series": "Knocking atoms off a rearranged form of amorphous InGaZnO₄ with OH, then modified (added HF: 1 in the cell, or 0.9 per nm²), along the normal", "what_changes": "the kicked atoms", "about": "These values are gathered from the members' own records, and the series may have further members that aren't given here. A pair of members is compared in the methods that have both. The methods disagree on it if two put it in opposite orders, each by more than any stated margin, and it's otherwise too close to tell if one is within that margin. Signs are counted likewise. A percentage is null where the mean size is within the margin. Agreement between methods doesn't show that they're right.", "quantities": [{"quantity": "the least kick that takes it off, in eV", "methods_and_checks": ["Molecular dynamics in r²SCAN in VASP, on few k-points, with each threshold found to within 3%. Where surfaces are compared, each has one site, chosen for its few bonds to the host, and beside a foreign atom if any is. It needn't be the easiest site. A group's atoms all get the same velocity, and the threshold for a recoil of just one of them could be quite different. A sample was searched again in other functionals. Three thresholds in r²SCAN were checked against electron-beam damage. A threshold's largest part is the energy to free an atom, which was checked by 24 elements' cohesive energies, without zero-point or spin–orbit terms. In r²SCAN those are a mean of 0.36 eV (6%) off, and the differences between elements 0.51 eV (25%), of which 94% have the right sign. The three thresholds meet the marks that were set beforehand, and those differences miss theirs, of 20%. Neither check has a surface of this sort, so it's unchecked."], "members": [{"member": "F from atom 98, with 1 bond to Ga", "note": "Its own record lists doubts.", "r²SCAN": 5.7}, {"member": "GaF from atom 84, with 4 bonds to O", "note": "GaFO(OH) leaves. Its own record lists doubts.", "r²SCAN": 13.6}, {"member": "Zn from atom 78, with 3 bonds to O", "note": "Zn(OH) leaves. Its own record lists doubts.", "r²SCAN": 13.2}]}, {"quantity": "the frozen removal energy, in eV", "methods_and_checks": ["In VASP, on few k-points. The energy to take the kicked atoms far away with every atom frozen, theirs and the slab's, as single points on the r²SCAN structure. The slab and the free atoms are each neutral, and each the lowest that a few starting spins led to. The other methods start from r²SCAN's electronic states, and only rVV10 has long-range dispersion. Nothing relaxes, so it's more than a desorption energy. It can't be measured."], "members": [{"member": "F from atom 98, with 1 bond to Ga", "note": "Its own record lists doubts.", "r²SCAN": 5.79, "r²SCAN+rVV10": 5.83, "PBEsol": 5.82, "RPBE": 5.29, "HSE06": 5.72}, {"member": "GaF from atom 84, with 4 bonds to O", "note": "Its own record lists doubts.", "r²SCAN": 8.63, "r²SCAN+rVV10": 8.9, "PBEsol": 8.37, "RPBE": 6.65, "HSE06": 8.71}, {"member": "Zn from atom 78, with 3 bonds to O", "note": "Its own record lists doubts.", "r²SCAN": 7.93, "r²SCAN+rVV10": 8.15, "PBEsol": 7.69, "RPBE": 6.15, "HSE06": 7.93}], "agreement": {"margin": 0.1, "all methods": {"on_each_member's_sign": {"agree": 3, "disagree": 0}, "on_each_pair's_order": {"agree": 3, "disagree": 0}}, "r²SCAN+rVV10 against r²SCAN": {"on_each_member's_sign": {"agree": 3, "disagree": 0}, "on_each_pair's_order": {"agree": 3, "disagree": 0}, "mean_difference": 0.177, "mean_absolute_difference_as_percent_of_the_mean_size": 2.4, "mean_absolute_difference_in_changes_between_members_as_percent_of_their_mean_size": 8.1}, "PBEsol against r²SCAN": {"on_each_member's_sign": {"agree": 3, "disagree": 0}, "on_each_pair's_order": {"agree": 3, "disagree": 0}, "mean_difference": -0.157, "mean_absolute_difference_as_percent_of_the_mean_size": 2.4, "mean_absolute_difference_in_changes_between_members_as_percent_of_their_mean_size": 10.2}, "RPBE against r²SCAN": {"on_each_member's_sign": {"agree": 3, "disagree": 0}, "on_each_pair's_order": {"agree": 3, "disagree": 0}, "mean_difference": -1.42, "mean_absolute_difference_as_percent_of_the_mean_size": 19.1, "mean_absolute_difference_in_changes_between_members_as_percent_of_their_mean_size": 52.1}, "HSE06 against r²SCAN": {"on_each_member's_sign": {"agree": 3, "disagree": 0}, "on_each_pair's_order": {"agree": 3, "disagree": 0}, "mean_difference": 0.00333, "mean_absolute_difference_as_percent_of_the_mean_size": 0.7, "mean_absolute_difference_in_changes_between_members_as_percent_of_their_mean_size": 5.3}}}]}